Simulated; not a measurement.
{"formula": "C7H8O", "space_group": "P2_1", "property": "effective masses", "method": {"name": "r²SCAN+rVV10 without spin–orbit coupling or phonons, as the bare bands' conductivity masses, averaged over each edge's carriers at 300 K", "program": "The DFT code and BoltzTraP2 26.3.1", "known_error": "We have no test on crystals of molecules, whose masses depend strongly on the functional, and whose real carriers often hop as small polarons."}, "notes": ["A carrier's mass is the harmonic mean over directions.", "The distance to the next band is the least at one k-point, among the states within 0.1 eV of the edge.", "Values are capped at 50 mₑ. A heavier mass is only rough, and the interpolation's noise can make it far too light.", "Coordinates of k are in the reciprocal axes of the conventional cell.", "The remaining notes are on the crystal's structure and ground state.", "In a crystal of molecules, the gap in r²SCAN+rVV10 was typically 35 to 45% narrower than by G₀W₀ in our tests."], "caution": "The crystal's structure or ground state is in some doubt; see the notes after the results.", "structure": {"cell": {"a": 5.534, "b": 4.714, "c": 10.824, "beta": 90.62}, "sites": [["C", "2a", 0.0553, 0, 0.1773], ["C", "2a", 0.0827, 0.7923, 0.6547], ["C", "2a", 0.0789, 0.0947, 0.2983], ["C", "2a", 0.1334, 0.6005, 0.8966], ["C", "2a", 0.2704, 0.8963, 0.7285], ["C", "2a", 0.2952, 0.7974, 0.8496], ["C", "2a", 0.4446, 0.1156, 0.6818], ["H", "2a", 0.0618, 0.8667, 0.5604], ["H", "2a", 0.1816, 0.8466, 0.1408], ["H", "2a", 0.1532, 0.5223, 0.9904], ["H", "2a", 0.2234, 0.016, 0.3571], ["H", "2a", 0.3997, 0.3221, 0.7217], ["H", "2a", 0.3721, 0.5601, 0.2869], ["H", "2a", 0.4434, 0.8747, 0.9072], ["H", "2a", 0.5088, 0.4718, 0.4868], ["O", "2a", 0.438, 0.1508, 0.5516]], "relaxed_in": "r²SCAN+rVV10", "starting_structure": "a measured one from the Crystallography Open Database"}, "values": {"electron_mass_mₑ": 1.9, "electron_masses_by_direction_mₑ": {"along b": 0.9, "at 5° from the normal to the ab plane": 2.4, "at 5° from a": 25}, "electron_density_of_states_mass_mₑ": 3.1, "effective_density_of_conduction_states_at_300_K_per_cm3": 1.4e+20, "conduction_bottom_at": "zone-boundary point k = (0.5, 0, 0)", "distance_to_the_next_conduction_band_eV": 0.14, "hole_mass_mₑ": 2.7, "hole_masses_by_direction_mₑ": {"along b": 0.96, "at 2° from a": 14, "at 2° from the normal to the ab plane": "over 50"}, "hole_density_of_states_mass_mₑ": 11, "effective_density_of_valence_states_at_300_K_per_cm3": 8.7e+20, "valence_top_at": "near k = (0.33, 0.47, 0.45)", "distance_to_the_next_valence_band_eV": 0.0}, "ground_state": {"method": "r²SCAN+rVV10", "program": "dft", "energy_above_hull_meV_per_atom": 156, "magnetic_order": "none"}, "notes_on_the_results": {"notes": ["Holes, whose edge lies at a point near k = (0.33, 0.47, 0.45): 0.96 mₑ along b, 14.4 at 2° from a and 190 at 2° from the normal to the ab plane, with a harmonic mean of 2.70. Their density-of-states mass, with all bands and valleys, is 10.6 mₑ. At the edge's own wavevector, the next band lies 0.02 eV lower. Among the states within 0.1 eV of the edge, that vertical distance falls to zero.", "The remaining notes are on the crystal's structure and ground state.", "The crystal's relaxation moved far from the starting structure.", "Its volume ends 8% smaller than in the measured structure from which it began. The calculation leaves out thermal and zero-point expansion."]}, "run_times": {"this_property": ["r²SCAN+rVV10 single point with band energies, 6 runs (32 atoms, 32 k-points): from 9 s (bands at 57 k-points) to 21 s (bands at 320 k-points) on 16 vCPUs (AMD EPYC), summing to 1.7 min.", "r²SCAN+rVV10 single point with band energies (32 atoms, 32 k-points, bands at 1 k-point): 16 s on 4 vCPUs (AMD EPYC).", "BoltzTraP2, band interpolation and Boltzmann transport (32 atoms, 4 bands, 709 irreducible k-points): 24 s on 4 vCPUs (AMD EPYC).", "Together these used 30 vCPU-minutes."]}}